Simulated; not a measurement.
{"formula": "K2TiI2Br4", "space_group": "C2/m", "property": "effective masses", "method": {"name": "r²SCAN+rVV10 without spin–orbit coupling or phonons, as the bare bands' conductivity masses, averaged over each edge's carriers at 300 K", "program": "The DFT code and BoltzTraP2 26.3.1", "known_error": "In our tests against HSE06 with spin–orbit coupling, r²SCAN's mean masses were 8% off for the electrons of 12 semiconductors and 13% off for the holes of nine, which were mostly too light."}, "notes": ["A carrier's mass is the harmonic mean over directions.", "The distance to the next band is the least at one k-point, among the states within 0.1 eV of the edge.", "Spin–orbit coupling on its heavy atoms can change the masses markedly.", "Coordinates of k are in the reciprocal axes of the conventional cell.", "The remaining notes are on the crystal's structure and ground state.", "The gap of a halide in r²SCAN+rVV10 is typically 25 to 35% too narrow, by our tests.", "With spin–orbit coupling a gap in r²SCAN+rVV10 is usually too narrow, so it needn't be nearer the real one than the gap without."], "values": {"electron_mass_mₑ": 2.8, "electron_masses_by_direction_mₑ": {"normal to the bc plane": 1.8, "along c": 3.9, "along b": 4.0}, "electron_density_of_states_mass_mₑ": 6.8, "effective_density_of_conduction_states_at_300_K_per_cm3": 4.5e+20, "conduction_bottom_at": "zone-boundary point k = (0.5, 0.5, −0.5)", "distance_to_the_next_conduction_band_eV": 0.0, "hole_mass_mₑ": 1.9, "hole_masses_by_direction_mₑ": {"at 12° from the normal to the bc plane": 1.2, "along b": 2.4, "at 12° from c": 2.6}, "hole_density_of_states_mass_mₑ": 4.7, "effective_density_of_valence_states_at_300_K_per_cm3": 2.5e+20, "valence_top_at": "Γ", "distance_to_the_next_valence_band_eV": 0.01}, "structure": {"cell": {"a": 13.153, "b": 7.341, "c": 7.46, "beta": 123.86}, "sites": [["K", "4i", 0.25, 0, 0.7884], ["Ti", "2a", 0, 0, 0], ["I", "4i", 0.2496, 0, 0.3166], ["Br", "8j", 0.0311, 0.2403, 0.7967]], "relaxed_in": "r²SCAN+rVV10", "starting_structure": "a calculated one from the Alexandria database"}, "ground_state": {"method": "r²SCAN+rVV10", "program": "dft", "energy_above_hull_meV_per_atom": 6, "magnetic_order": "none"}, "run_times": {"this_property": ["r²SCAN+rVV10 single point with band energies, 6 runs (9 atoms, 3×3×3 k-mesh): from 6 s (bands at 58 k-points) to 15 s (bands at 320 k-points) on 16 vCPUs, summing to 69 s.", "BoltzTraP2, band interpolation and Boltzmann transport (9 atoms, 9 bands, 669 irreducible k-points): 31 s on 4 vCPUs (Intel Xeon).", "Together these used 20 vCPU-minutes."]}}